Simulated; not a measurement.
{"formula": "Y2Rh3Ir", "space_group": "R-3m", "property": "electric field gradients and quadrupole couplings", "method": {"name": "r²SCAN", "program": "dft", "known_error": "These runs use's own PAW data, which differ from the ground state's."}, "notes": ["The gradients are for atoms at rest. Vzz is the tensor's principal value of largest size. A coupling is the size of eQVzz/h, for the isotope's tabulated quadrupole moment Q (Stone, IAEA, INDC(NDS)-0833, 2021).", "Spin–orbit coupling is left out, which can move the gradients at and beside Ir. In our tests it moved some heavy elements' by next to nothing, and Bi's in Bi₂Se₃ by over half."], "caution": "Some of these results are doubtful; see the notes after them.", "values": {"sites": {"Y": {"Vzz_1e21_V_per_m2": 0.55, "asymmetry": 0.0}, "Rh": {"Vzz_1e21_V_per_m2": -6.63, "asymmetry": 0.09}, "Ir": {"Vzz_1e21_V_per_m2": -16.9, "asymmetry": 0.0, "Vzz_axis": "along c", "isotope": "191Ir", "quadrupole_coupling_size_MHz": 334, "highest_NQR_line_MHz": 167}}}, "structure": {"cell": {"a": 5.301, "c": 13.041}, "sites": [["Y", "6c", 0, 0, 0.3746], ["Rh", "9d", 0.5, 0, 0.5], ["Ir", "3a", 0, 0, 0]], "relaxed_in": "r²SCAN", "starting_structure": "a calculated one from the Alexandria database"}, "ground_state": {"method": "r²SCAN", "program": "dft", "energy_above_hull_meV_per_atom": 0, "magnetic_order": "none"}, "notes_on_the_results": {"notes": ["By Löwdin's projections in the DFT code, Ir's d orbitals hold 8.01 electrons, and dxy + dx²−y² − (dxz + dyz)/2 − dz² is +0.22, with z along the axis of Vzz. These counts move charge from anions to cations, so they compare only between sites with like neighbours, and to about 0.03 electron. A positive imbalance makes Vzz more positive, but uneven p orbitals, which aren't counted, often outweigh it.", "The gradient at Ir is less sure than the known error says.", "At Y and Rh, a coarser mesh of k-points may change the gradient by up to a quarter, or by 0.04 × 10²¹ V/m² where it is small."]}, "run_times": {"this_property": ["r²SCAN single point with electric field gradients (6 atoms, 16×16×16 k-mesh): 43 s on 4 vCPUs (Intel Xeon).", "r²SCAN single point with electric field gradients on a coarser k-mesh as a check (6 atoms, 12×12×12 k-mesh): 40 s on 4 vCPUs (Intel Xeon).", "r²SCAN single point (6 atoms, 1,024 k-points): 15 s on 4 vCPUs (AMD EPYC).", "Together these used 6.5 vCPU-minutes."]}}